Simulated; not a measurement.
{"formula": "FeRh5Cu2", "space_group": "I4/mmm", "property": "relaxed structure and formation energy", "method": {"name": "r²SCAN", "program": "dft", "known_error": "On magnetic metals in our tests, it missed measured formation enthalpies by 0.08 eV per atom and volumes by 2% on average. Its competing phases and elements may have used any of our builds. Put on one zero, their energies agreed within 0.13 meV per atom in nine of ten, but about one magnetic run in fifty ended in another state."}, "notes": ["A learned potential took the relaxation's first steps, and DFT finished it. No distortion of lower symmetry was looked for, except any that an order of spins or orbitals brings, so the crystal may be unstable against one.", "The hull is built from a list of measured and predicted phases of these elements, in the same method. Most of those were relaxed by a learned potential and then loosely by DFT, which in a few left the potential's cell as it was.", "In our tests the cohesive energies of 22 transition metals missed by 0.4 eV per atom on average, and a compound carries its elements' errors in proportion.", "The states at the Fermi level are averaged over about 0.1 eV.", "A label such as Rh1 counts that element's sites, in the structure's order.", "The formation energy is relative to ferromagnetic bcc Fe, fcc Rh and fcc Cu.", "Our list of phases has no other structure of this formula, so none was compared.", "r²SCAN puts the magnetic metals Cr, Fe and Co too low in energy beside many of their compounds, so one that has been made can seem unstable, most of all where that element is among its competing phases. In our tests, the formation energies of CoSb, Co₂P, Zr₂Co, HfCo₂, FeGe, FeSi and Cr₃Si lay about 0.1 to 0.2 eV per atom above measured ones, but those of Pt's alloys with Cr or Fe (CrPt₃, FePt, FePt₃ and Fe₃Pt) lay about as far below.", "r²SCAN can give a metal moments that are too large, or that the real one lacks, and can choose the wrong order."], "values": {"formation_energy_eV_per_atom": -0.01, "energy_above_hull_meV_per_atom": 59, "cohesive_energy_eV_per_atom": 4.97, "band_gap_eV": 0.0, "states_at_fermi_level_per_eV_per_atom": 0.93, "unenhanced_sommerfeld_coefficient_mJ_per_K2_per_mol_of_atoms": 2.2, "density_g_per_cm3": 11.06, "volume_Å3_per_atom": 13.09, "magnetic_order": "antiferromagnetic", "kind_of_order_is_decided_in_this_method": true, "net_moment_μB_per_formula_unit": 0.0, "dimensions_of_bonding": 3, "is_polar": false, "nearest_neighbours_Å": {"Rh–Cu": 2.62, "Fe–Rh": 2.64, "Rh–Rh": 2.64}, "neighbours": {"Fe": "12 Rh (8 at 2.64 and 4 at 2.68 Å) [cuboctahedron]", "Rh1": "8 Rh at 2.64 Å and 4 Fe at 2.68 Å [cuboctahedron]", "Rh2": "4 Cu (2 at 2.62 and 2 at 2.63 Å), 2 Fe at 2.64 Å and 6 Rh (2 at 2.64 and 4 at 2.68 Å) [cuboctahedron]", "Cu": "8 Rh (4 at 2.62 and 4 at 2.63 Å) and 4 Cu at 2.68 Å [cuboctahedron]"}, "shortest_distances_of_other_pairs_Å": {"Fe–Cu": 3.66, "Fe–Fe": 3.79}, "lowest_mixture_of_other_formulas": [{"formula": "Rh", "share_of_atoms": 0.458}, {"formula": "Fe3Rh4Cu", "space_group": "R-3m", "share_of_atoms": 0.333, "formation_energy_eV_per_atom": -0.207, "structure_is_by_analogy": true}, {"formula": "Cu", "share_of_atoms": 0.208}], "energy_above_that_mixture_meV_per_atom": 59}, "structure": {"cell": {"a": 3.785, "c": 14.622}, "sites": [["Fe", "2a", 0, 0, 0], ["Rh", "2b", 0, 0, 0.5], ["Rh", "8g", 0, 0.5, 0.1256], ["Cu", "4e", 0, 0, 0.2501]], "relaxed_in": "r²SCAN", "before_relaxation": {"source": "a calculated one from the Alexandria database", "space_group": "I4/mmm", "cell": {"a": 3.828, "c": 14.782}, "sites": [["Fe", "2a", 0, 0, 0], ["Rh", "2b", 0, 0, 0.5], ["Rh", "8g", 0, 0.5, 0.1251], ["Cu", "4e", 0, 0, 0.25]]}}, "run_times": {"relaxation_and_ground_state": ["The learned potential PET-OMat, first guess at the structure, which DFT may not use (8 atoms): 9 s on 4 vCPUs (AMD EPYC).", "r²SCAN single point, 7 runs: from 7 s (8 atoms, 400 k-points, light settings) to 32 s (8 atoms, 972 k-points, spin-polarised) on 4 vCPUs (AMD EPYC), summing to 1.9 min.", "r²SCAN single point, 4 runs (16 atoms, spin-polarised): from 12 s (200 k-points, light settings) to 42 s (540 k-points) on 16 vCPUs (AMD EPYC), summing to 91 s.", "r²SCAN relaxation, 3 runs (spin-polarised): from 14 s (8 atoms, 400 k-points, 6 steps) to 28 s (16 atoms, 200 k-points, 4 steps) on 16 vCPUs (AMD EPYC), summing to 59 s.", "r²SCAN single point with band energies (16 atoms, 540 k-points, bands at 282 k-points, spin-polarised): 1.8 min on 16 vCPUs (AMD EPYC).", "Together these used 77 vCPU-minutes."]}}